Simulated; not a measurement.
{"formula": "RbPrHgTe3", "space_group": "Cmcm", "property": "relaxed structure and formation energy", "method": {"name": "r²SCAN+rVV10", "program": "our DFT code"}, "notes": ["A learned potential took the relaxation's first steps, and DFT finished it. No distortion of lower symmetry was looked for, except any that an order of spins or orbitals brings, so the crystal may be unstable against one.", "The values with spin–orbit coupling rest on a further run, with no atom moved. All the others leave it out.", "The hull is built from a list of measured and predicted phases of these elements, in the same method. Most of those were relaxed by a learned potential and then loosely by DFT, which in a few left the potential's cell as it was.", "A label such as Te1 counts that element's sites, in the structure's order.", "Our list of phases has no other structure of this formula, so none was compared.", "Pr is calculated as trivalent, with its 4f electrons held in the core, so their moment and levels are left out. Its PAW file is pslibrary's, regenerated with an added f projector that was set by agreement with VASP.", "Holding 4f in the core leaves false steps in formation energy from one lanthanide to the next. The energy above the hull mostly cancels these steps. A frozen 4f shell overstates the lanthanides' contraction. In our r²SCAN tests against measured cells, insulators' volumes were typically 2% too large with Pr or Nd and 1 to 2% too small with Dy to Tm, against 0.5% too large with Y, La or Lu.", "The gap in r²SCAN+rVV10 is typically 20 to 30% too narrow, by our tests.", "With spin–orbit coupling a gap in r²SCAN+rVV10 is usually too narrow, so it needn't be nearer the real one than the gap without.", "Its values with spin–orbit coupling are our DFT code's without it, plus the changes that VASP finds in r²SCAN, since our DFT code can't add it with our PAW files that hold 4f electrons in the core."], "structure": {"cell": {"a": 4.572, "b": 15.942, "c": 11.988}, "sites": [["Rb", "4c", 0, 0.2476, 0.25], ["Pr", "4a", 0, 0, 0], ["Hg", "4c", 0, 0.5405, 0.25], ["Te", "4c", 0, 0.9264, 0.25], ["Te", "8f", 0, 0.3642, 0.5534]], "relaxed_in": "r²SCAN+rVV10", "before_relaxation": {"source": "a calculated one from the Alexandria database", "space_group": "Cmcm", "cell": {"a": 4.619, "b": 16.627, "c": 12.106}, "sites": [["Rb", "4c", 0, 0.2454, 0.25], ["Pr", "4a", 0, 0, 0], ["Hg", "4c", 0, 0.5372, 0.25], ["Te", "4c", 0, 0.9269, 0.25], ["Te", "8f", 0, 0.37, 0.5533]]}}, "values": {"formation_energy_eV_per_atom": -1.18, "energy_above_hull_meV_per_atom": 0, "band_gap_eV": 1.21, "gap_is_direct": true, "least_direct_gap_eV": 1.21, "density_g_per_cm3": 6.16, "volume_Å3_per_atom": 36.4, "magnetic_order_without_4f_moments": "none", "formation_energy_with_spin_orbit_eV_per_atom": -1.174, "band_gap_with_spin_orbit_eV": 0.98, "least_direct_gap_with_spin_orbit_eV": 0.98, "dimensions_of_bonding": 3, "is_polar": false, "nearest_neighbours_Å": {"Hg–Te": 2.8, "Pr–Te": 3.21, "Rb–Te": 3.65}, "neighbours": {"Rb": "8 Te (2 at 3.65, 4 at 3.74 and 2 at 4.08 Å) and 2 Hg at 4.02 Å", "Pr": "6 Te (4 at 3.21 and 2 at 3.22 Å) [PrTe₆ octahedron, angles 87 to 93°]", "Hg": "4 Te (2 at 2.80 and 2 at 2.92 Å) [HgTe₄ tetrahedron, angles 103 to 114°]", "Te1": "2 Hg at 2.92 Å (103° apart), 2 Pr at 3.22 Å and 2 Rb at 3.65 Å", "Te2": "1 Hg at 2.80 Å, 2 Pr at 3.21 Å and 3 Rb (2 at 3.74 and 1 at 4.08 Å)"}, "shortest_distances_of_other_pairs_Å": {"Pr–Hg": 3.82}, "lowest_mixture_of_other_formulas": [{"formula": "RbPrTe2", "space_group": "R-3m", "share_of_atoms": 0.667, "formation_energy_eV_per_atom": -1.672, "structure_is_by_analogy": true}, {"formula": "HgTe", "space_group": "F-43m", "share_of_atoms": 0.333, "formation_energy_eV_per_atom": -0.161, "structure_is_from": "the Materials Project"}], "energy_above_that_mixture_meV_per_atom": -11}, "notes_on_the_results": {"notes": ["Through its 6 Te, Pr shares edges with 2 Pr and 4 Hg, and corners with 2 Pr (Pr–Te–Pr 137°). Through its 4 Te, Hg shares edges with 4 Pr, and corners with 2 Hg (Hg–Te–Hg 103°). That count leaves out Rb.", "The formation energy is relative to bcc Rb, double hcp Pr, solid Hg and trigonal Te.", "No moments survive from a start with parallel spins.", "The band gap is direct, at Γ.", "In VASP's r²SCAN, the gap with spin–orbit coupling is 1.01 eV, against 1.23 eV without it. Its band edges weren't searched for again with spin–orbit coupling, so its gap with that may be too wide."], "on_the_method": {"known_error": "On compounds with a large volume per atom in our tests, it missed measured formation enthalpies by 0.06 eV per atom and volumes by 1.7% on average. Its competing phases and elements may have used any of our builds. Put on one zero, their energies agreed within 0.13 meV per atom in nine of ten, but about one magnetic run in fifty ended in another state."}}, "run_times": {"relaxation_and_ground_state": ["The learned potential PET-OMat, first guess at the structure, which DFT may not use (12 atoms): 6 s on 4 vCPUs (AMD EPYC).", "Our DFT code, r²SCAN+rVV10 single point (12 atoms, 24 k-points, spin-polarised): 37 s on 4 vCPUs (Intel Xeon).", "Our DFT code, r²SCAN+rVV10 relaxation, 2 runs (12 atoms): 17 s (96 k-points, 2 steps) and 23 s (24 k-points, 8 steps) on 16 vCPUs (Intel Xeon).", "Our DFT code, r²SCAN+rVV10 single point with band energies (12 atoms, 24 k-points, bands at 49 k-points): 24 s on 16 vCPUs (Intel Xeon).", "Our DFT code, r²SCAN+rVV10 single point with band energies (12 atoms, 24 k-points, bands at 4 k-points): 15 s on 4 vCPUs (Intel Xeon)."]}}